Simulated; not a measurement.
{"formula": "Ag2HfCl6", "space_group": "P-31m", "property": "effective masses", "method": {"name": "r²SCAN+rVV10 without spin–orbit coupling or phonons, as the bare bands' conductivity masses, averaged over each edge's carriers at 300 K", "program": "The DFT code and BoltzTraP2 26.3.1", "known_error": "We have no test on bands as narrow as its holes', whose masses depend strongly on the functional, and whose real carriers often hop as small polarons, while in our tests the electrons' masses of 12 semiconductors were 8% off HSE06's."}, "notes": ["A carrier's mass is the harmonic mean over directions.", "The distance to the next band is the least at one k-point, among the states within 0.1 eV of the edge.", "Values are capped at 50 mₑ. A heavier mass is only rough, and the interpolation's noise can make it far too light.", "Coordinates of k are in the reciprocal axes of the conventional cell.", "The remaining notes are on the crystal's structure and ground state.", "r²SCAN+rVV10 puts Cu's and Ag's filled d levels too high, so such a compound's gap is typically 1 to 2 eV too narrow, and can close."], "values": {"electron_mass_mₑ": 1.3, "electron_masses_by_direction_mₑ": {"in the ab plane": 0.85, "along c": "over 50"}, "electron_density_of_states_mass_mₑ": 2.9, "effective_density_of_conduction_states_at_300_K_per_cm3": 1.2e+20, "conduction_bottom_at": "Γ", "distance_to_the_next_conduction_band_eV": 0.29, "hole_mass_mₑ": 3.4, "hole_masses_by_direction_mₑ": {"in the ab plane": 2.8, "along c": 6.7}, "hole_density_of_states_mass_mₑ": 11, "effective_density_of_valence_states_at_300_K_per_cm3": 9.7e+20, "valence_top_at": "near k = (0.25, −0.12, 0.37)", "distance_to_the_next_valence_band_eV": 0.0}, "structure": {"cell": {"a": 6.648, "c": 5.89}, "sites": [["Ag", "2c", "1/3", "2/3", 0], ["Hf", "1a", 0, 0, 0], ["Cl", "6k", 0.3005, 0, 0.2457]], "relaxed_in": "r²SCAN+rVV10", "starting_structure": "a calculated one, made by putting other elements into a structure from the Materials Project or the Crystallography Open Database and relaxing it with the learned potential PET-OMat"}, "ground_state": {"method": "r²SCAN+rVV10", "program": "dft", "energy_above_hull_meV_per_atom": 19, "magnetic_order": "none"}, "notes_on_the_results": {"notes": ["Electrons, whose edge lies at Γ: 0.85 mₑ in the ab plane and 52 along c, with a harmonic mean of 1.26. Their density-of-states mass, with all bands and valleys, is 2.88 mₑ. At the edge's own wavevector, the next band lies 0.62 eV higher. Among the states within 0.1 eV of the edge, that vertical distance falls to about 0.29 eV.", "The remaining notes are on the crystal's structure and ground state.", "The crystal lies 19 meV per atom above another structure of this formula, one from Alexandria in space group P2_1/c."]}, "run_times": {"this_property": ["r²SCAN+rVV10 single point with band energies, 3 runs (9 atoms, 4×4×4 k-mesh): from 9 s (bands at 1 k-point) to 31 s (bands at 44 k-points) on 4 vCPUs (Intel Xeon), summing to 50 s.", "r²SCAN+rVV10 single point with band energies, 4 runs (9 atoms, 4×4×4 k-mesh): from 5 s (bands at 269 k-points) to 17 s (bands at 251 k-points) on 16 vCPUs, summing to 43 s.", "BoltzTraP2, band interpolation and Boltzmann transport (9 atoms, 7 bands, 529 irreducible k-points): 27 s on 4 vCPUs (AMD EPYC).", "Together these used 17 vCPU-minutes."]}}